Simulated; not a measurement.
{"formula": "Rb4IrO4", "space_group": "C2/m", "property": "refractive index and optical absorption", "method": {"name": "r²SCAN by independent particles, moved to HSE06's gap, without excitons, local fields, phonons or spin–orbit coupling", "program": "our DFT code", "known_error": "We have no test on magnets, and in our tests on 54 other crystals with direct gaps over 1.2 eV, it missed the refractive index measured below the gap by 3% on average."}, "notes": ["Spin–orbit coupling, which is left out, may change the gap and this spectrum.", "The onsets share the error of HSE06's gap. In our one test on a magnet of a 4d or 5d metal HSE06's gap was about 2 eV wider than the measured one, and in 44 magnetic insulators of 3d metals it missed by 0.7 eV on average.", "The remaining notes are on the crystal's structure and ground state.", "The magnetic orders were compared without spin–orbit coupling, which is strong on Ir, and can change which is lowest.", "r²SCAN can choose the wrong magnetic order, or give one to a crystal that really has none."], "caution": "Some of these results are doubtful; see the notes after them.", "values": {"refractive_index_at_long_wavelengths": 1.86, "electronic_permittivity": 3.48, "refractive_index_at_589_nm": 1.95, "refractive_index_at_589_nm_by_polarisation": {"at 29° from a": 1.73, "at 33° from b": 2.04, "at 54° from c": 2.05}, "birefringence_at_long_wavelengths": 0.255, "birefringence_at_589_nm": 0.321, "abbe_number": null, "onset_of_direct_absorption_at_1_per_μm_eV": 2.42, "onset_above_band_gap_eV": 0.09, "onset_of_direct_absorption_at_10_per_μm_eV": 4.01, "direct_absorption_at_589_nm_per_μm": 0, "efficiency_of_an_ideal_solar_cell_0.5_μm_thick_by_direct_absorption_percent": 5.5}, "structure": {"cell": {"a": 9.687, "b": 6.519, "c": 6.38, "beta": 106.66}, "sites": [["Rb", "4i", 0.1904, 0, 0.5906], ["Rb", "4i", 0.3792, 0, 0.1456], ["Ir", "2a", 0, 0, 0], ["O", "8j", 0.1072, 0.2074, 0.1919]], "relaxed_in": "r²SCAN", "starting_structure": "a calculated one, made by putting other elements into a structure from the Materials Project or the Crystallography Open Database and relaxing it with the learned potential PET-OMat"}, "ground_state": {"method": "r²SCAN", "program": "our DFT code", "energy_above_hull_meV_per_atom": 0, "magnetic_order": "antiferromagnetic"}, "notes_on_the_results": {"notes": ["Every transition is moved up by 1.32 eV, which makes the least direct gap 2.42 eV, as in HSE06. The band gap in HSE06 is 2.33 eV, and without phonons nothing is absorbed between the two.", "The transition across r²SCAN's least direct gap is forbidden or nearly so: its Kane energy 2|p|²/m is under 0.01 eV. The first transition at that point whose mean Kane energy is 1 eV or more lies 2.56 eV higher.", "The polarisations' onsets lie close together: their spread, from where one reaches 1 per μm to where all do, is 0.04 eV.", "Up to 9 eV, the mean ε₂, smoothed by 0.1 eV, has 6 peaks, of which the lowest in energy and the most prominent are 0.27 at 3.0 eV, 5.5 at 4.2 eV, 4.5 at 4.6 eV and 4.1 at 5.1 eV.", "The mean index rises by 0.0169 from 656 to 486 nm, for an Abbe number of 55.8, which doesn't count, since the crystal absorbs at or near those wavelengths.", "Sunlight (AM1.5G) offers 8.6 mA/cm² above the band gap of 2.33 eV, of which a film 500 nm thick on a mirror, with no reflection at its front, absorbs 3.0 by direct transitions. With only the radiative loss of a perfect absorber with that gap, a film's efficiency would be 5.5%. That is as uncertain as the absorption near the edge.", "The shift exceeds the gap that it corrects, so the strength of the absorption near the edge is uncertain. Where that absorption is strong, the index is uncertain too, even at long wavelengths. In a magnet one shift for all transitions is crude, and those within an ion's own shell, which colour many such crystals, are missing. If p, d or f levels of Ir form a band edge, spin–orbit coupling mixes them, which can brighten a weak or forbidden transition, though not one that parity forbids.", "The remaining notes are on the crystal's structure and ground state.", "An estimate puts this formula's other structure higher. It rests on a stored DFT result in ABINIT's r²SCAN, shifted by a fit to the scale of our DFT code's r²SCAN. Only the shift depends on a structure that a learned potential relaxed.", "Without a U, the gap in r²SCAN of a compound with moments on an open d shell can be several times too narrow."]}, "run_times": {"this_property": ["Our DFT code, HSE06 single point with band energies (18 atoms, 24 k-points, bands at 5 k-points, spin-polarised): 38 s on 16 vCPUs (AMD EPYC).", "Our DFT code, r²SCAN single point with independent-particle optics (18 atoms, 120 k-points, 160 bands, k·p interpolation between the k-points, spin-polarised): 93 s on 16 vCPUs (AMD EPYC).", "Our DFT code, r²SCAN single point with independent-particle optics (18 atoms, 120 k-points, 1 k-point for the optics, 36 empty bands, spin-polarised): 65 s on 16 vCPUs (Intel Xeon).", "Together these used 52 vCPU-minutes."]}}